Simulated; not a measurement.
{"formula": "Zr2FePtBi2", "space_group": "I-42d", "property": "lattice thermal conductivity", "of": {"temperature_K": 600}, "method": {"name": "the phonons' Boltzmann equation with three-phonon, four-phonon and isotope scattering, and wave-like tunnelling between branches, on forces from r²SCAN", "program": "The DFT code, phono3py 4.13 and FourPhonon 1.3, with our own scripts for the force constants", "known_error": "In our test of r²SCAN near 300 K on 44 crystals that are bonded in three dimensions, it lay typically 13% above single crystals' measured values and 50% above polycrystals', and one in ten was off by a factor of 2."}, "notes": ["The crystal is taken as perfectly ordered, and any mixing of its elements on one kind of site, as in a solid solution, would usually lower the conductivity, and greatly if their masses differ widely.", "The conductivity is a mean over directions, for the perfect lattice as it is at 0 K, whether or not that survives to this temperature.", "The force constants were fitted to the forces in 118 randomly displaced supercells, with Born charges found by perturbation theory with r²SCAN.", "The strongest bonds set the cubic forces' share, which says little of a loosely held atom.", "The carriers' medians are weighted by the heat that each mode carries, and that of the free path needn't be the product of the other two. These medians follow whichever modes still carry the heat, so more scattering can raise them.", "Branches are counted from the lowest at each wavevector.", "The phonons' mesh has 810 wavevectors, and a listed mode's share of the heat is that of all its equivalent wavevectors together. The modes nearest Γ also stand for the longer waves that the mesh misses, so their shares, and those of the lowest frequencies, depend on the mesh.", "Tunnelling between branches is in the conductivity, and is left out of the shares of the heat and of the medians.", "Wavevectors q are in the reciprocal axes of the conventional cell.", "The vibrations are calculated without spin–orbit coupling, which can shift them with such heavy atoms.", "The remaining notes are on the crystal's structure and ground state.", "r²SCAN puts the magnetic metals Cr, Fe and Co too low in energy beside many of their compounds, so one that has been made can seem unstable, most of all where that element is among its competing phases."], "caution": "The crystal's structure or ground state is in some doubt; see the notes after the results.", "structure": {"cell": {"a": 6.374, "c": 12.62}, "sites": [["Zr", "8d", 0.2437, 0.25, 0.125], ["Fe", "4a", 0, 0, 0], ["Pt", "4b", 0, 0, 0.5], ["Bi", "8d", 0.7707, 0.25, 0.125]], "relaxed_in": "r²SCAN", "starting_structure": "a calculated one from the Open Quantum Materials Database"}, "values": {"conductivity_W_per_m_K": 3.4, "conductivity_by_axis_W_per_m_K": {"a": 3.5, "b": 3.5, "c": 3.2}, "isotopically_pure_conductivity_W_per_m_K": 3.4, "conductivity_in_100_nm_grains_W_per_m_K": 2.4, "conductivity_by_axis_within_one_100_nm_grain_W_per_m_K": {"a": 2.5, "b": 2.5, "c": 2.3}, "frequency_below_which_heat_is_carried_in_100_nm_grains_cm-1": {"50%": 55, "90%": 119}, "percent_of_heat_by_the_lowest_three_branches_in_100_nm_grains": 70, "lattice_thermal_diffusivity_mm2_per_s": 1.8, "isochoric_heat_capacity_MJ_per_m3_K": 1.92, "heat_carriers": {"median_free_path_nm": 29, "median_speed_km_per_s": 2.1, "median_lifetime_ps": 12, "percent_of_heat_capacity_that_carries_half_the_heat": 1.2}, "frequency_below_which_heat_is_carried_cm-1": {"50%": 48, "90%": 101}, "percent_of_heat_by_frequency_cm-1": {"0 to 20": 11, "20 to 40": 29, "40 to 60": 29, "60 to 80": 14, "80 to 100": 7, "100 to 120": 4, "120 to 140": 2, "140 to 160": 1, "over 160": 5}, "percent_of_heat_by_branch": {"1": 24, "2": 26, "3": 28, "4": 2, "5": 2, "6": 1, "7 to 36": 17}, "modes_that_carry_the_most_heat": [{"branch": 3, "at": "q = (1/9, 0, 1/5)", "equivalent_wavevectors": 8, "frequency_cm-1": 33, "speed_km_per_s": 4.1, "lifetime_ps": 33, "percent_of_heat": 4.4}, {"branch": 3, "at": "q = (1/9, 0, 0)", "equivalent_wavevectors": 4, "frequency_cm-1": 26, "speed_km_per_s": 4.4, "lifetime_ps": 46, "percent_of_heat": 4.3}, {"branch": 3, "at": "q = (1/9, 1/9, 1/5)", "equivalent_wavevectors": 8, "frequency_cm-1": 41, "speed_km_per_s": 4.0, "lifetime_ps": 24, "percent_of_heat": 2.6}, {"branch": 2, "at": "q = (1/9, 0, 1/5)", "equivalent_wavevectors": 8, "frequency_cm-1": 20, "speed_km_per_s": 2.5, "lifetime_ps": 42, "percent_of_heat": 2.1}, {"branch": 1, "at": "q = (1/9, 0, 0)", "equivalent_wavevectors": 4, "frequency_cm-1": 11, "speed_km_per_s": 2.0, "lifetime_ps": 110, "percent_of_heat": 2.0}, {"branch": 3, "at": "q = (2/9, 1/9, 1/5)", "equivalent_wavevectors": 16, "frequency_cm-1": 58, "speed_km_per_s": 3.6, "lifetime_ps": 11, "percent_of_heat": 1.8}, {"branch": 3, "at": "q = (0, 0, 1/5)", "equivalent_wavevectors": 2, "frequency_cm-1": 24, "speed_km_per_s": 4.4, "lifetime_ps": 42, "percent_of_heat": 1.7}, {"branch": 1, "at": "q = (1/9, 0, 1/5)", "equivalent_wavevectors": 8, "frequency_cm-1": 17, "speed_km_per_s": 2.1, "lifetime_ps": 46, "percent_of_heat": 1.7}], "heat_capacity_weighted_anharmonic_linewidth_percent_of_frequency": 1.5, "cubic_forces_at_classical_thermal_displacements_percent_of_harmonic": 19, "four_phonon_percent_of_heat_carrying_phonons_scattering": 6, "tunnelling_percent_of_conductivity": 6}, "ground_state": {"method": "r²SCAN", "program": "dft", "energy_above_hull_meV_per_atom": 71, "magnetic_order": "none"}, "notes_on_the_results": {"notes": ["The conductivity would be 6% higher without four-phonon scattering, and unchanged in the relaxation-time approximation.", "Our own correction for the longest sound waves, which phono3py's mesh samples poorly, gives 10% of the conductivity.", "The grains' walls are taken to scatter every phonon. The conductivity in grains includes 0.20 W/(m K) of tunnelling, which was calculated again with the walls' scattering added to the modes' widths. The values by axis within one grain include tunnelling.", "Tunnelling isn't calculated again for the mean values without four-phonon scattering and with one isotope of each element, but is held at 0.20 W/(m K).", "By the fitted force constants, the lowest optical mode at Γ is 76 cm⁻¹, with 70% of its kinetic energy on Bi and 30% on Zr; and the lowest mode of the waves that double the cell, at the zone-boundary point q = (0, 0, 1), is 46 cm⁻¹, moving the atoms mostly perpendicular to c, with 53% of its kinetic energy on Bi, 22% on Zr and 18% on Pt. A mode can be low because its atoms are heavy, so these shares needn't show which atom is held most loosely.", "A separate calculation of its harmonic spectrum, by frozen waves, found no imaginary mode at its own wavevectors.", "The remaining notes are on the crystal's structure and ground state.", "Spin–orbit coupling narrows the gap in r²SCAN little, if at all. In our tests on such compounds of Pb, Bi or Po, that gap was typically 20 to 30% narrower than HSE06's, which may itself be too wide."]}, "run_times": {"this_property": ["Drawing of randomly displaced supercells: 2 s on 4 vCPUs (AMD EPYC).", "r²SCAN single point, 112 runs: from 11 s (36 atoms, 12 k-points) to 52 s (60 atoms, 16 k-points) on 16 vCPUs, summing to 46 min.", "r²SCAN single point, 10 runs (36 atoms, 9 k-points): 34 to 42 s each on 4 vCPUs (AMD EPYC), summing to 6.4 min.", "r²SCAN DFPT permittivity and Born charges with their ground state (12 atoms, 5×5×5 k-mesh, further k-points of its own for the field's response): 36 s on 16 vCPUs (AMD EPYC).", "phono3py and FourPhonon, phonon Boltzmann transport with three-phonon scattering and randomly sampled four-phonon processes, after a fit of force constants to given forces (12 atoms, 810 three-phonon q-points): 4.3 min on 16 vCPUs (AMD EPYC).", "Together these used 14 vCPU-hours."]}}